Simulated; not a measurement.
{"formula": "Cs3H2Br", "space_group": "P-3m1", "property": "spin–orbit splittings at the band edges", "method": {"name": "r²SCAN with spin–orbit coupling", "program": "dft", "known_error": "In our tests on 11 semiconductors with no atom heavier than tellurium, r²SCAN's split-off energies were typically 5% under the measured ones (in Carrier and Wei, arXiv:cond-mat/0403409), while its gaps are usually too narrow, and its spin splittings have had only one test against measurement (Sakano et al., arXiv:1205.3005)."}, "notes": ["The bands, and so the gap, were made self-consistent with spin–orbit coupling, with no atom moved.", "The crystal has an inversion, which with time reversal keeps every level twofold, so no band's spins are split.", "The remaining notes are on the crystal's structure and ground state.", "The gap in r²SCAN+rVV10 is typically 20 to 30% too narrow, by our tests."], "structure": {"cell": {"a": 4.672, "c": 11.492}, "sites": [["Cs", "1a", 0, 0, 0], ["Cs", "2d", "1/3", "2/3", 0.2991], ["H", "2d", "1/3", "2/3", 0.8503], ["Br", "1b", 0, 0, 0.5]], "relaxed_in": "r²SCAN+rVV10", "starting_structure": "a calculated one from the Open Quantum Materials Database"}, "values": {"r²SCAN_gap_without_the_coupling_eV": 3.09, "r²SCAN_gap_with_the_coupling_eV": 3.09, "valence_top_at": "M", "conduction_bottom_at": "Γ", "valence_spin_splitting_meV": 0, "valence_spin_splitting_coefficient_α_eV_Å": 0, "conduction_spin_splitting_meV": 0, "conduction_spin_splitting_coefficient_α_eV_Å": 0}, "ground_state": {"method": "r²SCAN+rVV10", "program": "dft", "energy_above_hull_meV_per_atom": 32, "magnetic_order": "none"}, "notes_on_the_results": {"notes": ["Without the coupling, neither edge is a threefold level that lies clear of the other bands, so no split-off energy is given."]}, "run_times": {"this_property": ["r²SCAN single point, 2 runs (6 atoms): 6 s (243 k-points) and 10 s (50 k-points) on 4 vCPUs (Intel Xeon).", "r²SCAN single point with band energies, 2 runs (6 atoms, 50 k-points): 4 s (bands at 19 k-points) and 6 s (bands at 52 k-points) on 4 vCPUs (Intel Xeon).", "r²SCAN+SOC single point with band energies (6 atoms, 50 k-points, with a search for the band edges over many further k-points): 7 s on 16 vCPUs (Intel Xeon).", "Together these used 3.6 vCPU-minutes."]}}